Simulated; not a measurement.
{"formula": "Rb2Ba(SeO3)2", "space_group": "R-3m", "property": "electric field gradients and quadrupole couplings", "method": {"name": "r²SCAN+rVV10", "program": "dft", "known_error": "In our tests on 74 crystals, 83 quadrupole couplings of various elements lay typically 10% from the measured ones, and within 25% four times in five, though small ones can be far off."}, "notes": ["The gradients are for atoms at rest. Vzz is the tensor's principal value of largest size. A coupling is the size of eQVzz/h, for the isotope's tabulated quadrupole moment Q (Stone, IAEA, INDC(NDS)-0833, 2021).", "The remaining notes are on the crystal's structure and ground state.", "The gap in r²SCAN+rVV10 is typically 20 to 30% too narrow, by our tests."], "structure": {"cell": {"a": 6.393, "c": 24.996}, "sites": [["Rb", "6c", 0, 0, 0.2816], ["Ba", "3a", 0, 0, 0], ["Se", "6c", 0, 0, 0.4201], ["O", "18h", 0.1374, 0.8626, 0.61]], "relaxed_in": "r²SCAN+rVV10", "starting_structure": "a calculated one from the Alexandria database"}, "values": {"sites": {"Rb": {"Vzz_1e21_V_per_m2": 2.33, "asymmetry": 0.0, "Vzz_axis": "along c (towards a neighbouring Se)", "isotope": "87Rb", "quadrupole_coupling_size_MHz": 7.51, "highest_NQR_line_MHz": 3.75}, "Ba": {"Vzz_1e21_V_per_m2": 2.37, "asymmetry": 0.0, "isotope": "137Ba", "quadrupole_coupling_size_MHz": 13.5, "highest_NQR_line_MHz": 6.76}, "Se": {"Vzz_1e21_V_per_m2": -34.3, "asymmetry": 0.0}, "O": {"Vzz_1e21_V_per_m2": 13.0, "asymmetry": 0.12, "isotope": "17O", "quadrupole_coupling_size_MHz": 8.05, "highest_NQR_line_MHz": 2.41}}}, "ground_state": {"method": "r²SCAN+rVV10", "program": "dft", "energy_above_hull_meV_per_atom": 94, "magnetic_order": "none"}, "run_times": {"this_property": ["r²SCAN+rVV10 single point with electric field gradients (11 atoms, 196 k-points): 41 s on 4 vCPUs (Intel Xeon)."]}}